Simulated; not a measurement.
{"material": "amorphous Si₀.₉Hf₀.₁O₂ on SiGe", "family": "amorphous insulators on silicon, germanium and other cubic channels", "design": {"channel": "SiGe", "host": "Si", "guest": "Hf", "share": 0.1, "nitrogen": 0}, "what": "one cell of amorphous Si₀.₉Hf₀.₁O₂", "formula": "Hf4O76Si34", "method": "Quenched from the melt with the learned potential PET-MAD, which also gave the vibrations, and relaxed with its cell in r²SCAN (our DFT code). The gap with vibrations is from one snapshot, so its difference from the gap at rest is noisy. A gap is at Γ. It passes over one filled level for every 20 anions, and up to as many empty ones that are spread over fewer than ten atoms. The optical permittivity is from r²SCAN in VASP.", "check_against_measurements": {"summary": "This method failed its check, against internal photoemission from one group on 12 channels and photoemission from seven groups on silicon. Between channels, a change in the insulator's conduction edge over the channel's valence edge was 0.68 eV off (root mean square), where 0.5 was allowed and predicting no change gives 0.70. A change of insulator was 0.69 eV off for electrons, against 0.64, and 0.87 for holes, against 0.92. Without silica, both were about twice as far off as predicting no change. Against internal photoemission, the conduction edges of insulators other than silica lay 0.5 eV too low on silicon, on average, and 0.5 eV too high on germanium. Barriers for holes were 0.7 eV too high on average, and Al₂O₃'s and HfO₂'s on silicon 0.9 to 2.3 eV too high. Nine of the alloy channels weren't compared, SiGe among them. The channel's gap, which the barrier for electrons subtracts, is unchecked, as are the density, the permittivity and the bonds.", "properties": {}}, "caveats": ["By our own rule, a cell is partly crystallised if its cations' strongest Bragg peak is over half a perfect crystal's. Glassy ones have 0.15 to 0.4 of it, and some lie between.", "The hybrid's gaps of these glasses can miss those of real films by about 2 eV either way. Silica's is 9.9 eV against a measured 8.9 (Afanas'ev and Stesmans, 2000)."], "quench_ps": 13.8, "partly_crystallised": false, "density_g_cm3": 2.766, "optical_permittivity_zz": 2.232, "gap_ev": {"r2scan": 6.096, "hse06": 7.259, "dielectric_dependent_pbe0": 10.09, "dielectric_dependent_pbe0_with_vibrations": 9.027}, "cations": {"Hf": {"anions_around": 5.25, "median_bond_angstrom": 1.99}, "Si": {"anions_around": 4.0, "median_bond_angstrom": 1.622}}, "largest_force_left_ev_angstrom": 0.049, "structure_from_learned_potential": {"lattice_angstrom": [[11.946, 0.0, 0.0], [0.0, 11.946, 0.0], [0.0, 0.0, 11.946]], "sites_fractional": [["O", 0.477, 0.8735, 0.4598], ["O", 0.218, 0.6583, 0.9943], ["O", 0.1387, 0.3243, 0.6796], ["Si", 0.2259, 0.3001, 0.5759], ["O", 0.3724, 0.2392, 0.2358], ["Si", 0.3435, 0.9169, 0.8124], ["Si", 0.8003, 0.1672, 0.06], ["O", 0.9833, 0.3612, 0.4816], ["O", 0.7261, 0.0666, 0.1096], ["O", 0.426, 0.1889, 0.0253], ["O", 0.5763, 0.3265, 0.5958], ["O", 0.9263, 0.276, 0.6803], ["O", 0.2768, 0.2499, 0.8794], ["O", 0.065, 0.1218, 0.6417], ["O", 0.1645, 0.2343, 0.4749], ["Si", 0.8981, 0.5254, 0.1773], ["Si", 0.5323, 0.3809, 0.4704], ["Si", 0.1915, 0.8942, 0.5901], ["O", 0.0573, 0.9205, 0.6003], ["Si", 0.4014, 0.2922, 0.1134], ["O", 0.9681, 0.451, 0.0853], ["Si", 0.1477, 0.6425, 0.5895], ["Si", 0.9556, 0.0897, 0.8854], ["Si", 0.7659, 0.6987, 0.8594], ["O", 0.3488, 0.7391, 0.2336], ["O", 0.5824, 0.1932, 0.2667], ["O", 0.2556, 0.915, 0.7089], ["O", 0.4663, 0.4882, 0.5216], ["Si", 0.5376, 0.7635, 0.7504], ["O", 0.2895, 0.3558, 0.0709], ["O", 0.921, 0.864, 0.0887], ["O", 0.327, 0.2346, 0.632], ["Hf", 0.3648, 0.6215, 0.9225], ["O", 0.0474, 0.0146, 0.1964], ["O", 0.4795, 0.1847, 0.8083], ["O", 0.8382, 0.1403, 0.931], ["Si", 0.336, 0.5263, 0.5265], ["O", 0.0857, 0.7863, 0.8664], ["Si", 0.9005, 0.3693, 0.5851], ["O", 0.2694, 0.4104, 0.5136], ["O", 0.723, 0.3543, 0.7566], ["Hf", 0.4773, 0.1845, 0.6471], ["O", 0.6809, 0.151, 0.6489], ["O", 0.0074, 0.5861, 0.9033], ["O", 0.9157, 0.6493, 0.1266], ["Si", 0.2957, 0.6274, 0.2949], ["Si", 0.451, 0.6588, 0.1809], ["Si", 0.0332, 0.9393, 0.0845], ["Hf", 0.652, 0.3652, 0.203], ["O", 0.7795, 0.3269, 0.5396], ["O", 0.0638, 0.6473, 0.6953], ["O", 0.8777, 0.4798, 0.6638], ["Si", 0.6506, 0.7862, 0.2847], ["O", 0.4501, 0.0397, 0.5866], ["Si", 0.9601, 0.1117, 0.2386], ["Si", 0.0726, 0.2967, 0.3976], ["O", 0.6657, 0.7718, 0.4204], ["O", 0.6679, 0.929, 0.5827], ["O", 0.0879, 0.578, 0.4835], ["O", 0.3267, 0.4669, 0.8877], ["O", 0.4601, 0.6641, 0.7959], ["O", 0.5681, 0.6892, 0.2386], ["O", 0.4693, 0.8806, 0.7762], ["O", 0.7705, 0.4832, 0.1917], ["Si", 0.7283, 0.0483, 0.5572], ["Si", 0.4579, 0.1889, 0.3268], ["O", 0.3014, 0.8211, 0.9026], ["O", 0.9008, 0.4043, 0.8787], ["O", 0.5574, 0.7469, 0.6171], ["O", 0.0202, 0.2034, 0.3187], ["O", 0.6141, 0.4036, 0.3696], ["Si", 0.8402, 0.7574, 0.1045], ["O", 0.1438, 0.8621, 0.0656], ["Si", 0.0808, 0.5326, 0.3532], ["O", 0.4649, 0.6497, 0.0482], ["Si", 0.0481, 0.2316, 0.7188], ["O", 0.1253, 0.4045, 0.3352], ["O", 0.9343, 0.01, 0.7761], ["Si", 0.3809, 0.1639, 0.8995], ["O", 0.7307, 0.2796, 0.0867], ["O", 0.2667, 0.5833, 0.6297], ["O", 0.4174, 0.0671, 0.3688], ["O", 0.8555, 0.0558, 0.301], ["O", 0.8831, 0.7334, 0.7981], ["Si", 0.0098, 0.687, 0.8134], ["O", 0.3405, 0.0355, 0.8772], ["O", 0.0236, 0.0198, 0.9768], ["Si", 0.2498, 0.369, 0.941], ["O", 0.0381, 0.1921, 0.8467], ["Si", 0.7013, 0.2877, 0.6416], ["O", 0.3195, 0.6154, 0.427], ["O", 0.1635, 0.6101, 0.2771], ["O", 0.1184, 0.398, 0.9338], ["O", 0.1868, 0.7655, 0.552], ["O", 0.3881, 0.5454, 0.232], ["Si", 0.1812, 0.7833, 0.9632], ["Si", 0.8149, 0.4532, 0.7862], ["Si", 0.3989, 0.9829, 0.4746], ["Si", 0.0004, 0.4602, 0.9541], ["O", 0.5094, 0.3741, 0.1232], ["Hf", 0.6914, 0.0535, 0.2719], ["O", 0.956, 0.5322, 0.3016], ["O", 0.6828, 0.0909, 0.4405], ["O", 0.2665, 0.9577, 0.4949], ["O", 0.66, 0.7646, 0.8084], ["O", 0.7661, 0.7738, 0.216], ["O", 0.7529, 0.5637, 0.8342], ["O", 0.8628, 0.0363, 0.5734], ["Si", 0.5935, 0.8323, 0.5188], ["O", 0.7689, 0.7321, 0.991], ["O", 0.9188, 0.1791, 0.1283], ["Si", 0.9763, 0.0187, 0.6467], ["O", 0.6095, 0.9127, 0.2644], ["O", 0.4575, 0.2681, 0.4406]]}, "structure_after_r2scan": {"lattice_angstrom": [[11.848, -0.037, 0.061], [-0.037, 12.423, -0.418], [0.061, -0.418, 11.779]], "sites_fractional": [["O", 0.4705, 0.8881, 0.4629], ["O", 0.2274, 0.6709, 0.9762], ["O", 0.1454, 0.3114, 0.6925], ["Si", 0.2366, 0.3078, 0.5878], ["O", 0.363, 0.2376, 0.2372], ["Si", 0.3391, 0.9212, 0.8013], ["Si", 0.8073, 0.1612, 0.0681], ["O", 0.0012, 0.3526, 0.4968], ["O", 0.7311, 0.0644, 0.1106], ["O", 0.4145, 0.1827, 0.0262], ["O", 0.5819, 0.322, 0.594], ["O", 0.9324, 0.2756, 0.6945], ["O", 0.2769, 0.2514, 0.8773], ["O", 0.0604, 0.1192, 0.6335], ["O", 0.1869, 0.2375, 0.4778], ["Si", 0.894, 0.5299, 0.1813], ["Si", 0.5306, 0.3757, 0.4775], ["Si", 0.1855, 0.8891, 0.5752], ["O", 0.0521, 0.9203, 0.5869], ["Si", 0.3956, 0.2874, 0.1163], ["O", 0.9727, 0.4676, 0.0838], ["Si", 0.1485, 0.6467, 0.5819], ["Si", 0.9621, 0.0831, 0.887], ["Si", 0.7589, 0.6946, 0.8593], ["O", 0.3455, 0.7241, 0.2389], ["O", 0.5749, 0.1886, 0.2686], ["O", 0.2537, 0.9089, 0.6942], ["O", 0.4655, 0.4806, 0.5352], ["Si", 0.5341, 0.7665, 0.745], ["O", 0.2902, 0.3567, 0.0736], ["O", 0.9271, 0.8508, 0.0766], ["O", 0.3496, 0.2697, 0.6436], ["Hf", 0.3688, 0.6144, 0.9103], ["O", 0.0372, 0.0068, 0.2009], ["O", 0.4828, 0.1842, 0.8122], ["O", 0.8457, 0.1369, 0.9357], ["Si", 0.3372, 0.5261, 0.5324], ["O", 0.0818, 0.7838, 0.8661], ["Si", 0.911, 0.3587, 0.5966], ["O", 0.2581, 0.4211, 0.5341], ["O", 0.721, 0.3582, 0.7596], ["Hf", 0.483, 0.1865, 0.6504], ["O", 0.681, 0.1573, 0.6561], ["O", 0.0139, 0.5862, 0.8965], ["O", 0.8995, 0.6525, 0.1445], ["Si", 0.3066, 0.6088, 0.2896], ["Si", 0.4556, 0.6621, 0.1744], ["Si", 0.032, 0.9345, 0.0818], ["Hf", 0.6528, 0.364, 0.2081], ["O", 0.7926, 0.3118, 0.5431], ["O", 0.061, 0.6494, 0.6873], ["O", 0.8822, 0.4716, 0.6702], ["Si", 0.6462, 0.8068, 0.2803], ["O", 0.4204, 0.055, 0.5878], ["Si", 0.9597, 0.1088, 0.2479], ["Si", 0.0874, 0.2892, 0.4048], ["O", 0.6631, 0.7967, 0.4164], ["O", 0.6549, 0.9435, 0.5946], ["O", 0.096, 0.571, 0.4768], ["O", 0.3319, 0.4614, 0.8902], ["O", 0.4551, 0.6693, 0.7835], ["O", 0.5712, 0.7065, 0.229], ["O", 0.4677, 0.8815, 0.7723], ["O", 0.7672, 0.4822, 0.1932], ["Si", 0.722, 0.0516, 0.5619], ["Si", 0.4477, 0.1878, 0.326], ["O", 0.2959, 0.8412, 0.8956], ["O", 0.8969, 0.414, 0.8841], ["O", 0.5564, 0.7571, 0.6083], ["O", 0.0318, 0.1914, 0.3312], ["O", 0.6173, 0.3965, 0.3781], ["Si", 0.8383, 0.7585, 0.1064], ["O", 0.1474, 0.8653, 0.0658], ["Si", 0.0877, 0.5163, 0.3468], ["O", 0.4654, 0.6542, 0.0385], ["Si", 0.0521, 0.2229, 0.7241], ["O", 0.1263, 0.39, 0.3336], ["O", 0.9379, 0.0073, 0.7711], ["Si", 0.3759, 0.1639, 0.8953], ["O", 0.7388, 0.2707, 0.1011], ["O", 0.2715, 0.6041, 0.6284], ["O", 0.4067, 0.0712, 0.3664], ["O", 0.848, 0.069, 0.3104], ["O", 0.8792, 0.723, 0.8002], ["Si", 0.0084, 0.6836, 0.8116], ["O", 0.3326, 0.0428, 0.8588], ["O", 0.0226, 0.0119, 0.9771], ["Si", 0.2523, 0.3693, 0.9422], ["O", 0.0463, 0.1804, 0.8501], ["Si", 0.7051, 0.2869, 0.6422], ["O", 0.3305, 0.5936, 0.4214], ["O", 0.1767, 0.578, 0.2663], ["O", 0.1212, 0.4032, 0.9317], ["O", 0.1779, 0.7626, 0.5363], ["O", 0.4103, 0.545, 0.2183], ["Si", 0.1855, 0.7908, 0.9551], ["Si", 0.8122, 0.4557, 0.7907], ["Si", 0.3863, 0.9904, 0.4691], ["Si", 0.0045, 0.4691, 0.951], ["O", 0.5101, 0.3594, 0.128], ["Hf", 0.6838, 0.0592, 0.2727], ["O", 0.9604, 0.5257, 0.3017], ["O", 0.6693, 0.0885, 0.448], ["O", 0.2557, 0.9509, 0.479], ["O", 0.6558, 0.7589, 0.807], ["O", 0.7662, 0.8029, 0.2156], ["O", 0.7445, 0.5635, 0.8341], ["O", 0.8569, 0.0352, 0.5713], ["Si", 0.5859, 0.8478, 0.5206], ["O", 0.7626, 0.7265, 0.9947], ["O", 0.9254, 0.1738, 0.1388], ["Si", 0.9739, 0.0175, 0.639], ["O", 0.5974, 0.9244, 0.2612], ["O", 0.4499, 0.2718, 0.44]]}, "run_times": ["r²SCAN and HSE06 on the channel's crystal in our DFT code (8 atoms): 40 s on 16 vCPUs (AMD EPYC).", "melt, quench and vibrations of the glass with PET-MAD, 6 runs (114 atoms): 2,569 to 2,647 s each on 4 vCPUs (AMD EPYC).", "r²SCAN relaxation of the glass in our DFT code, 6 runs (114 atoms): 123 to 323 s each on 16 vCPUs (AMD EPYC, Intel Xeon).", "levels of the glass in our DFT code, once with HSE06 and twice with dielectric-dependent PBE0, 6 runs (114 atoms): 223 to 369 s each on 16 vCPUs (AMD EPYC, Intel Xeon).", "melt and quench of the insulator on the channel with PET-MAD, 10 runs (236 atoms): 541 to 1,343 s each on 16 vCPUs (AMD EPYC, Intel Xeon).", "r²SCAN relaxation of the stack in our DFT code, 10 runs (236 atoms): 123 to 351 s each on 16 vCPUs (AMD EPYC, Intel Xeon)."]}